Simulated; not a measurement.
{"formula": "RbSrBeBr5", "space_group": "C2/c", "property": "spin–orbit splittings at the band edges", "method": {"name": "r²SCAN with spin–orbit coupling", "program": "dft", "known_error": "In our tests on 11 semiconductors with no atom heavier than tellurium, r²SCAN's split-off energies were typically 5% under the measured ones (in Carrier and Wei, arXiv:cond-mat/0403409), while its gaps are usually too narrow, and its spin splittings have had only one test against measurement (Sakano et al., arXiv:1205.3005)."}, "notes": ["The bands, and so the gap, were made self-consistent with spin–orbit coupling, with no atom moved.", "The crystal has an inversion, which with time reversal keeps every level twofold, so no band's spins are split.", "The remaining notes are on the crystal's structure and ground state.", "The gap of a halide in r²SCAN+rVV10 is typically 25 to 35% too narrow, by our tests."], "values": {"r²SCAN_gap_without_the_coupling_eV": 5.17, "r²SCAN_gap_with_the_coupling_eV": 5.09, "valence_top_at": "Γ", "conduction_bottom_at": "Γ", "valence_spin_splitting_meV": 0, "valence_spin_splitting_coefficient_α_eV_Å": 0, "conduction_spin_splitting_meV": 0, "conduction_spin_splitting_coefficient_α_eV_Å": 0}, "structure": {"cell": {"a": 9.397, "b": 12.641, "c": 10.192, "beta": 114.29}, "sites": [["Rb", "4e", 0, 0.3629, 0.25], ["Sr", "4a", 0, 0, 0], ["Be", "4e", 0, 0.6888, 0.25], ["Br", "4e", 0, 0.1071, 0.25], ["Br", "8f", 0.122, 0.2142, 0.6498], ["Br", "8f", 0.165, 0.4114, 0.9257]], "relaxed_in": "r²SCAN+rVV10", "starting_structure": "a calculated one from the Alexandria database"}, "ground_state": {"method": "r²SCAN+rVV10", "program": "dft", "energy_above_hull_meV_per_atom": 72, "magnetic_order": "none"}, "notes_on_the_results": {"notes": ["Without the coupling, neither edge is a threefold level that lies clear of the other bands, so no split-off energy is given."]}, "run_times": {"this_property": ["r²SCAN single point (16 atoms, 3×3×3 k-mesh): 20 s on 4 vCPUs (Intel Xeon).", "r²SCAN single point (16 atoms, 84 k-points): 15 s on 16 vCPUs (Intel Xeon).", "r²SCAN single point with band energies (16 atoms, 3×3×3 k-mesh, bands at 52 k-points): 18 s on 16 vCPUs (Intel Xeon).", "r²SCAN single point with band energies (16 atoms, 3×3×3 k-mesh, bands at 10 k-points): 20 s on 4 vCPUs (Intel Xeon).", "r²SCAN+SOC single point with band energies (16 atoms, 3×3×3 k-mesh, with a search for the band edges over many further k-points): 8 s on 16 vCPUs (AMD EPYC).", "Together these used 14 vCPU-minutes."]}}